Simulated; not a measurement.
{"formula": "Mg2Cd3TeS4", "space_group": "I-4m2", "property": "surface energy and band edges", "of": {"face": "(1 0 1)", "terminations": ["Cd, with S at 0.21 Å, Cd at 0.78 Å and Te at 1.04 Å beneath it as cut", "S, with Cd at 0.21 Å and S at 0.94 Å beneath it as cut"]}, "method": {"name": "r²SCAN+rVV10 on a slab", "program": "dft"}, "notes": ["The cut breaks 3.3 Cd–S (2.55 Å), 3.3 Mg–S (2.46 Å) and 1.6 Cd–Te (2.77 Å) bonds per nm², for the two new faces together.", "The slab's two sides differ, so its energy and stress are their means, and any pair of numbers is in the order of the terminations.", "The slab is bare and stoichiometric. A learned potential (PET-OMat) chose its cut.", "The values leave out spin–orbit coupling.", "The remaining notes are on the crystal's structure and ground state.", "The gap in r²SCAN+rVV10 is typically 20 to 30% too narrow, by our tests."], "caution": "Some of these results are doubtful; see the notes after them.", "structure": {"cell": {"a": 4.211, "c": 28.906}, "sites": [["Mg", "4e", 0, 0, 0.4066], ["Cd", "2a", 0, 0, 0], ["Cd", "4e", 0, 0, 0.1875], ["Te", "2c", 0, 0.5, 0.25], ["S", "4f", 0, 0.5, 0.0495], ["S", "4f", 0, 0.5, 0.6375]], "relaxed_in": "r²SCAN+rVV10", "starting_structure": "a calculated one, made by putting other elements into a structure from the Materials Project or the Crystallography Open Database and relaxing it with the learned potential PET-OMat", "slab": {"atoms": 50, "thickness_A": 20.8, "surface_cell": {"a": 4.21, "b": 14.76, "gamma": 98.2}}}, "values": {"mean_surface_energy_J_per_m2": null, "ionisation_energy_eV": null, "electron_affinity_eV": null}, "ground_state": {"method": "r²SCAN+rVV10", "program": "dft", "energy_above_hull_meV_per_atom": 51, "magnetic_order": "none"}, "notes_on_the_results": {"notes": ["As cut, the slab seems to have an electric field inside, from a polar cut or from charge that passes between its sides, and it wasn't relaxed. Another termination of this face needn't have one. Such a field tilts a slab's levels, and makes its energy depend on its thickness. So its figures are unreliable, and none is given as a value."], "on_the_method": {"known_error": "None applies, since it gives no value."}}, "run_times": {"this_property": ["The learned potential PET-OMat, first guess at the structure, which DFT may not use (10 atoms): 9 s on 4 vCPUs (AMD EPYC).", "The learned potential PET-OMat, screening and relaxations of candidate slabs, 4 runs (at most 128 atoms): from 29 s (1 face) to 7.7 min (14 faces) on 16 vCPUs, summing to 10 min.", "r²SCAN+rVV10 relaxation in a fixed cell (50 atoms, 3 k-points, cell with vacuum, 5 steps): 5 s on one H100 GPU.", "r²SCAN+rVV10 relaxation in a fixed cell, 5 runs (cell with vacuum): from 17 s (40 atoms, 9 k-points, 4 steps) to 83 s (80 atoms, 4 k-points, 5 steps) on 16 vCPUs (AMD EPYC), summing to 3.5 min.", "r²SCAN+rVV10 single point, 9 runs: from 7 s (10 atoms, 48 k-points) to 3.4 min (80 atoms, 4 k-points, cell with vacuum) on 4 vCPUs, summing to 10 min.", "r²SCAN+rVV10 single point, 9 runs: from 17 s (20 atoms, 75 k-points) to 57 s (80 atoms, 5 k-points, cell with vacuum) on 16 vCPUs, summing to 5.0 min.", "r²SCAN+rVV10 single point, 4 runs: from 6 s (20 atoms, 500 k-points) to 8 s (50 atoms, 52 k-points, cell with vacuum) on one H100 GPU, summing to 27 s.", "r²SCAN+rVV10 single point with band energies, 3 runs (cell with vacuum): from 79 s (40 atoms, 25 k-points, bands at 28 k-points) to 4.7 min (80 atoms, 5 k-points, bands at 15 k-points) on 16 vCPUs (AMD EPYC), summing to 9.1 min.", "r²SCAN+rVV10 single point with band energies, 2 runs (10 atoms, bands at 1 k-point): 7 s (25 k-points) and 16 s (81 k-points) on 4 vCPUs.", "HSE06 single point with band energies (10 atoms, 81 k-points, bands at 1 k-point): 59 s on 16 vCPUs (AMD EPYC).", "HSE06 single point (50 atoms, 3 k-points, cell with vacuum): 16 min on 32 vCPUs (AMD EPYC).", "HSE06 single point, 2 runs (cell with vacuum): 3.6 min (20 atoms, 9 k-points) and 25 min (50 atoms, 3 k-points) on 16 vCPUs (AMD EPYC).", "Together these used 25 vCPU-hours and 33 s of an H100.", "These runs were for 6 cuts of its faces together."]}}